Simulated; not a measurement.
{"formula": "MgSn", "space_group": "C2/m", "property": "electric field gradients and quadrupole couplings", "method": {"name": "r²SCAN", "program": "dft", "known_error": "In our tests on 74 crystals, 83 quadrupole couplings of various elements lay typically 10% from the measured ones, and within 25% four times in five, though small ones can be far off."}, "notes": ["The gradients are for atoms at rest. Vzz is the tensor's principal value of largest size. A coupling is the size of eQVzz/h, for the isotope's tabulated quadrupole moment Q (Stone, IAEA, INDC(NDS)-0833, 2021).", "Spin–orbit coupling is left out, which can move the gradients at and beside Sn. In our tests it moved some heavy elements' by next to nothing, and Bi's in Bi₂Se₃ by over half.", "The remaining notes are on the crystal's structure and ground state.", "r²SCAN puts grey tin, the reference for Sn, about 0.1 eV per atom too far below white tin, the metal (against the real difference in Mehl et al., arXiv:2010.07168). So a metal's formation energy can be about 0.1 eV too high for each Sn atom, as our fit to measured intermetallics also finds, with a wide scatter. That changes its energy above the hull only where elemental Sn is a competing phase."], "caution": "Some of these results are doubtful; see the notes after them.", "values": {"sites": {"Mg": {"Vzz_1e21_V_per_m2": -0.36, "asymmetry": 0.88, "Vzz_axis": "at 54° to its shortest bond (to Sn)", "isotope": "25Mg", "quadrupole_coupling_size_MHz": 1.72, "highest_NQR_line_MHz": 0.466}, "Sn": {"Vzz_1e21_V_per_m2": -13.5, "asymmetry": 0.5}}}, "structure": {"cell": {"a": 11.508, "b": 3.405, "c": 5.093, "beta": 106.93}, "sites": [["Mg", "4i", 0.1294, 0, 0.2664], ["Sn", "4i", 0.388, 0, 0.2466]], "relaxed_in": "r²SCAN", "starting_structure": "a calculated one from the Alexandria database"}, "ground_state": {"method": "r²SCAN", "program": "dft", "energy_above_hull_meV_per_atom": 120, "magnetic_order": "none"}, "notes_on_the_results": {"notes": ["At Sn, a coarser mesh of k-points may change the gradient by up to a quarter, or by 0.04 × 10²¹ V/m² where it is small.", "Where the asymmetry is near 1, Vzz's sign and axis say little.", "The remaining notes are on the crystal's structure and ground state.", "Another structure of this formula, one from the Materials Project in space group R-3m, lies 16 meV per atom below the crystal."]}, "run_times": {"this_property": ["r²SCAN single point with electric field gradients, 2 runs (4 atoms): 11 s (4,608 k-points) and 26 s (11,664 k-points) on 16 vCPUs (AMD EPYC)."]}}